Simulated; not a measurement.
{"step": "Ni(CO)* → Ni* + CO*", "face": "NiSi₂(111)", "about": "Part of a network of reactions for the thermal atomic layer deposition of NiSi2 on itself. The slab was cut from the crystal at rev-vdW-DF2's lattice (a = 5.437 Å), and is 10.9 Å thick, with its lowest 50% of atoms held and Si outermost. In rev-vdW-DF2 it had the lowest surface energy of 18 endings of 9 low-index faces that aren't polar, each in its smallest cell, at chemical potentials midway between those of the film's equilibria with its two neighbouring solids. In rev-vdW-DF2's tests of this slab with Cl, CO and an adatom, a finer k-mesh than the energies' moved an energy of adsorption by up to 0.02 eV (2.5%), a wider cell (where the site was the same) by 0.009 eV (1.1%), and more held layers by 0.01 eV (1.2%), where the percentages are of those energies' mean size.", "method": "Plane-wave PAW DFT in our DFT code. rev-vdW-DF2 made the structures and vibrations, from starts that learned potentials proposed, and r²SCAN+rVV10, optB88-vdW and RPBE are single points on those structures. optB88-vdW is close kin to rev-vdW-DF2, so their agreement shows little, and RPBE has no dispersion, so it binds large fragments too weakly. A star marks what is adsorbed. Each fragment is alone in its cell on a clean face, where a film that grows is crowded and rough. Energies are electronic, with no zero-point energy unless they say so. The slab is Ni36Si72, with its lowest 54 atoms held, in a cell of 1.15 nm² by 27.5 Å, with a dipole correction. Its k-mesh is 2×2 shifted for structures and 3×3 shifted for energies, which are extrapolated from a Gaussian smearing of 0.2 eV. Each energy had a search for lower electronic states. rev-vdW-DF2's also tested for a magnet, and the other methods have spin only where it found one. Wavenumbers are with the slab held still, so by the reduced mass the stretch of a bond to one of its atoms is too low, by up to about half where that atom is much the lighter. Reactants and products are each at their lowest found, and apart, from runs that aren't among those timed here. Atoms count as bonded within 1.22 times the sum of their covalent radii plus 0.1 Å, and hollows of different stacking aren't told apart.", "search": "The learned potential PET-MAD began 18 scans and 40 guesses with the bonds half made, and refined the lowest, which it also tried at 24 other places. Another learned potential climbed from 32 copies of the lowest tops. DFT tried 2 of the lowest paths, and a lower one may exist. Moves between sites and conformers are taken to be faster than the step. One calculator jumped between all these structures, which is the likely cause of any warning on its trajectory's energy.", "known_errors": ["Against 15 barriers of small molecules on Ru, Rh, Ir and NiAl, derived from measurements (three are those of functionals that match molecular beams, one of them RPBE), the mean absolute error was 0.41 eV (46% of the mean size) in rev-vdW-DF2, 0.50 (55%) in r²SCAN+rVV10, 0.35 (39%) in optB88-vdW and 0.16 (18%) in RPBE. On average rev-vdW-DF2 put the 7 from the gas 0.56 eV (77%) too low, the 5 splittings on the surface 0.29 eV (31%) too low and the 3 recombinations 0.28 eV (22%) too high. In rev-vdW-DF2, 29 differences between them of over 0.2 eV (0.87 on average) were 58% off, and 86% had the right sign. So rev-vdW-DF2 missed our pass mark (0.2 eV and 25%, with differences under 50% off and 85% right in sign). RPBE met it. Trends between faces are barely tested. No measured case had a halogen, a precursor or a large ligand, or was on Mo or a silicide.", "In all 26 whole reactions that were checked against tabulated enthalpies (of metal halides, carbonyls and RuO₄), all four methods put the way from the gaseous precursor to the film too far uphill, by a mean 1.6 to 1.9 eV a molecule (47% to 57% of the mean size). Their spread doesn't show this error, and how it's shared among the steps is unknown.", "A random 162 steps were searched again on PET-MAD alone, about three times as hard and from another seed. In rev-vdW-DF2 its top was over 0.1 eV lower (about 14% of a typical barrier) in 24, and that much higher in 11. Only 10 of the lower ones were converged saddles that lead to the products, and those were at most 0.5 eV lower.", "As a test of the program alone, VASP made r²SCAN+rVV10 single points on the same structures for 1099 steps of smaller fragments without spin. Its barriers differed from our DFT code's by a mean 0.004 eV (0.6% of their mean size), and by at most 0.03."], "outcome": "In DFT a rough band between a minimum of the reactants and one of the products showed no saddle above both, so the top is the highest minimum on it.", "top_above_the_reactants_eV": {"rev-vdW-DF2": 1.35, "r²SCAN+rVV10": 1.49, "optB88-vdW": 1.3, "RPBE": 1.38, "range": "0.19 eV, 14% of their mean size (0.19 eV without RPBE)"}, "reaction_energy_eV": {"rev-vdW-DF2": 1.27, "r²SCAN+rVV10": 1.35, "optB88-vdW": 1.24, "RPBE": 1.28, "range": "0.11 eV, 9% of their mean size (0.11 eV without RPBE)", "signs": "agree"}, "rates": {"about": "By transition-state theory, at kT/h over the highest in free energy of the top and the two sides, with no tunnelling, diffusion or count of equivalent paths. Where two fragments meet, a constant is per site, and is to be multiplied by both coverages. The adsorbate's atoms vibrate harmonically on a rigid slab, with imaginary modes and those under 50 cm⁻¹ raised to that, which understates the entropy of what is loosely bound.", "°C": [200, 300, 400], "forward": {"rev-vdW-DF2_zero_point_change_to_the_top_eV": -0.02, "rev-vdW-DF2_prefactor_over_the_top_at_300_°C_per_s": "1.4e+13", "log10_rate_constant_per_s": {"rev-vdW-DF2": [-1.1, 1.4, 3.3], "r²SCAN+rVV10": [-2.6, 0.3, 2.3], "optB88-vdW": [-0.6, 1.9, 3.6], "RPBE": [-1.4, 1.2, 3.1], "range": [2.0, 1.6, 1.3], "range_without_RPBE": [2.0, 1.6, 1.3]}}, "backward": {"rev-vdW-DF2_zero_point_change_to_the_top_eV": 0.0, "rev-vdW-DF2_prefactor_over_the_top_at_300_°C_per_s": "1.3e+13", "log10_rate_constant_per_s": {"rev-vdW-DF2": [12.3, 12.5, 12.7], "r²SCAN+rVV10": [11.6, 11.9, 12.2], "optB88-vdW": [12.4, 12.6, 12.8], "RPBE": [12.1, 12.3, 12.5], "range": [0.8, 0.7, 0.6], "range_without_RPBE": [0.8, 0.7, 0.6]}}}, "in_rev-vdW-DF2": {"apart": {"Ni(CO)*": "Ni to 3 Ni and 4 Si", "Ni*": "Ni to 3 Ni and 4 Si", "CO*": "C to 1 Si"}, "along_the_path": {"before": {"eV_against_the_top_on_the_structures_mesh": -1.35, "parting_Ni1–C2_Å": 1.78, "bonded": "Ni to 3 Ni and 4 Si"}, "top": {"eV_against_the_top_on_the_structures_mesh": 0.0, "parting_Ni1–C2_Å": 3.02, "bonded": "Ni to 3 Ni and 4 Si; C to 1 Si"}, "after": {"eV_against_the_top_on_the_structures_mesh": 0.0, "parting_Ni1–C2_Å": 3.02, "bonded": "Ni to 3 Ni and 4 Si; C to 1 Si"}}, "at_the_top": {"bonds_to_the_slab_Å": {"Ni1–Si(s)": [2.19, 2.27, 2.27, 2.32], "Ni1–Ni(s)": [2.54, 2.56, 2.57], "C2–Si(s)": [1.87]}, "own_bonds_Å": {"C2–O3": 1.15}, "bader_charge_e": -0.82, "bader_charges_e": {"Ni1": -0.34, "C2": 0.56, "O3": -1.04}, "work_function_eV": {"clean": 4.74, "with_it": 4.73}, "d_band_centre_of_the_bonded_atoms_when_clean_eV": -2.67, "largest_move_of_a_slab_atom_Å": 0.21, "wavenumbers_cm-1": "15 33 204 208 213 239 308 327 1943", "structure_Å": "Ni1 0.00 0.00 0.54; C2 -0.02 -2.65 1.99; O3 -0.03 -2.86 3.12; Si(s) 0.00 -0.01 -1.65; Ni(s) -1.91 -1.17 -0.71; Ni(s) 1.91 -1.17 -0.71; Ni(s) 0.00 2.19 -0.75; Si(s) 1.95 1.08 0.09; Si(s) 0.00 -2.29 0.15; Si(s) -1.95 1.08 0.10"}}, "run_times": ["a search for a fragment's poses with the learned potential PET-MAD (111 atoms): 1,196 s on 16 vCPUs (AMD EPYC).", "a search for a step's saddles with the learned potential PET-MAD (111 atoms): 2,181 s on 16 vCPUs (Intel Xeon).", "rev-vdW-DF2 search for a saddle and its ends in our DFT code, with the learned potential PET-MAD choosing the steps, 2 runs (111 atoms): 419 to 3,162 s each on 16 vCPUs (AMD EPYC, Intel Xeon).", "rev-vdW-DF2 relaxation of a slab in our DFT code (108 atoms): 33 s on 16 vCPUs (AMD EPYC).", "rev-vdW-DF2 single point on a slab in our DFT code, with a search for lower electronic states, 3 runs (108 to 111 atoms): 26 to 373 s each on 16 vCPUs (AMD EPYC).", "r²SCAN+rVV10 single point on a slab in our DFT code, with a search for lower electronic states, 2 runs (108 to 111 atoms): 128 to 348 s each on 16 vCPUs (AMD EPYC).", "optB88-vdW single point on a slab in our DFT code, with a search for lower electronic states, 2 runs (108 to 111 atoms): 47 to 78 s each on 16 vCPUs (AMD EPYC).", "RPBE single point on a slab in our DFT code, with a search for lower electronic states, 2 runs (108 to 111 atoms): 45 to 66 s each on 16 vCPUs (AMD EPYC).", "searches for saddles and their ends with a learned potential, and not DFT (111 atoms): 66 s on one shared H100.", "rev-vdW-DF2 force constants of an adsorbate by finite differences in our DFT code (111 atoms): 442 s on 16 vCPUs (AMD EPYC)."]}